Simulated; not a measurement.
{"formula": "Ir3Zn7", "space_group": "C2/m", "property": "optical response and colour of a metal", "method": {"name": "r²SCAN", "program": "dft", "known_error": "In our tests on 21 metals, its reflectance near 633 nm missed the measured one by 4 percentage points in the median, but by 19 to 28 in copper, TiN and AuAl₂, and in an earlier test by 38 in VN."}, "notes": ["The spectrum is that of independent particles, without local fields or spin–orbit coupling. The free electrons' damping isn't calculated, but taken as 0.1 eV. The transitions between bands are smeared by 0.1 eV, and their lifetimes, which would smooth peaks and dips, are left out.", "A reflectance is a flat surface's at normal incidence, and the colour is that of its mirror reflection in daylight. They and ε are means over polarisations. The film is free-standing and has that mean ε, and the sunlight is AM1.5G. The sphere is far smaller than the wavelength, and a value for a range is a mean over photon energy.", "The lowest plasmon is taken as the first energy at which ε₁ rises through zero with an ε₂ under 2, or under 5 if that zero is sharp. The strongest peak of energy loss can lie far higher. Over 8 eV ε₁ often grazes zero, so the plasmon can be many eV wide, and another zero could have counted. Its energy hasn't been tested against measurement."], "values": {"unscreened_plasma_energy_of_free_electrons_eV": 4.9, "least_unscreened_plasma_energy_over_polarisations_eV": 3.95, "polarisation_of_plasmon_and_onset": "in the direction in which the crystal conducts best", "lowest_plasmon_eV": 15.96, "interband_onset_eV": null, "reflectance_percent": {"450 nm": 43, "550 nm": 50, "633 nm": 55, "650 nm": 56}, "permittivity_at_633_nm": {"ε1": -4.4, "ε2": 16}, "interband_ε2": {"0.5 eV": 64, "0.75 eV": 39, "1 eV": 33, "1.25 eV": 27, "1.5 eV": 24, "2 eV": 15, "3 eV": 11, "5 eV": 11}, "plasmonic_quality_−ε1/ε2_at_633_nm": 0.28, "colour_CIELAB": {"L*": 76, "a*": 2, "b*": 8, "C*": 8}, "sunlight_absorbed_by_an_opaque_piece_percent": 41, "daylight_through_a_10_nm_film_percent": 32, "width_of_hyperbolic_range_eV": 0.0, "absorption_of_a_small_sphere_in_water_um2_per_um3": {"400 to 700 nm": 19, "700 to 1350 nm": 5.5}, "mean_interband_ε2_from_800_to_2500_nm": 34}, "structure": {"cell": {"a": 13.643, "b": 3.865, "c": 5.28, "beta": 101.6}, "sites": [["Ir", "2a", 0, 0, 0], ["Ir", "4i", 0.1906, 0, 0.61], ["Zn", "2c", 0, 0, 0.5], ["Zn", "4i", 0.2037, 0, 0.1162], ["Zn", "4i", 0.3925, 0, 0.696], ["Zn", "4i", 0.4021, 0, 0.1925]], "relaxed_in": "r²SCAN", "starting_structure": "a calculated one from the Alexandria database"}, "ground_state": {"method": "r²SCAN", "program": "dft", "energy_above_hull_meV_per_atom": 50, "magnetic_order": "none"}, "notes_on_the_results": {"notes": ["The free electrons' plasma energy is 4.90 eV (5.5 at 26° from a, 5.1 along b and 4.0 at 14° from c). The plasmon is given for light polarised in the direction in which the crystal conducts best. That polarisation's ε₁ first rises through zero at 2.88 eV, but with an ε₂ of 12 that is too damped to count as a plasmon. The lowest zero that is sharp, or has little loss, is the plasmon at 15.96 eV.", "Up to 8 eV, the mean ε₂ of the transitions between bands has a local peak of 13 at 4.8 eV. For light polarised in the direction in which the crystal conducts best, the ε₂ of the transitions between bands is already over 1 at 0.3 eV, the lowest energy that is looked at, so no onset is given. A clear window, in which it stays under 1 just above the plasmon, is looked for only where the plasmon lies under 5 eV.", "At 633 nm, by axis, ε is −6.8 + 17i along b, −6.2 + 17i at 35° from c and −0.05 + 13i at 23° from a. Depending on the polarisation, the reflectance runs from 47 to 60%, a contrast of 13 points.", "The absorption of a small sphere of it in water has no strong, clear peak between 0.5 and 5 eV, but rises to 48 μm² per μm³ by 5 eV. The sphere's plasmon needs ε₁ near −3.5 and a small ε₂.", "From 3.39 eV to 4.86 eV, ε₁ is negative for one polarisation and positive for another, and that is the widest of several such stretches. But to count as hyperbolic it has to be larger in size than ε₂ in both, and no such range is 0.05 eV wide. Within that stretch it comes nearest at 4.72 eV, where ε is −2.1 + 10i at 27° from c and 2.9 + 14i along b."]}, "run_times": {"this_property": ["r²SCAN single point with independent-particle optics (10 atoms, 450 k-points, 127 bands, k·p interpolation between the k-points): 55 s on 16 vCPUs (AMD EPYC)."]}}